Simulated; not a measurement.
{"formula": "La5Ag3", "space_group": "P6_3/mcm", "property": "electric field gradients and quadrupole couplings", "method": {"name": "r²SCAN", "program": "dft", "known_error": "In our tests on 74 crystals, 83 quadrupole couplings of various elements lay typically 10% from the measured ones, and within 25% four times in five, though small ones can be far off."}, "notes": ["The gradients are for atoms at rest. Vzz is the tensor's principal value of largest size. A coupling is the size of eQVzz/h, for the isotope's tabulated quadrupole moment Q (Stone, IAEA, INDC(NDS)-0833, 2021). A site's number counts its element's sites in the structure's order."], "caution": "Some of these results are doubtful; see the notes after them.", "structure": {"cell": {"a": 9.048, "c": 6.976}, "sites": [["La", "4d", "1/3", "2/3", 0], ["La", "6g", 0.2381, 0, 0.25], ["Ag", "6g", 0.5983, 0, 0.25]], "relaxed_in": "r²SCAN", "starting_structure": "a calculated one from the Alexandria database"}, "values": {"sites": {"La1": {"Vzz_1e21_V_per_m2": 7.64, "asymmetry": 0.0, "Vzz_axis": "along c (towards a neighbouring La)", "isotope": "139La", "quadrupole_coupling_size_MHz": 38.1, "highest_NQR_line_MHz": 8.16}, "La2": {"Vzz_1e21_V_per_m2": 5.39, "asymmetry": 0.01, "Vzz_axis": "at right angles to c (towards a neighbouring Ag)", "isotope": "139La", "quadrupole_coupling_size_MHz": 26.9, "highest_NQR_line_MHz": 5.75}, "Ag": {"Vzz_1e21_V_per_m2": -4.54, "asymmetry": 0.46}}}, "ground_state": {"method": "r²SCAN", "program": "dft", "energy_above_hull_meV_per_atom": 45, "magnetic_order": "none"}, "notes_on_the_results": {"notes": ["At Ag, a coarser mesh of k-points may change the gradient by up to a quarter, or by 0.04 × 10²¹ V/m² where it is small.", "The remaining notes are on the crystal's structure and ground state.", "Another structure of this formula, one from Alexandria in space group P4/mmm, lies 39 meV per atom below the crystal."]}, "run_times": {"this_property": ["r²SCAN single point with electric field gradients, 2 runs (16 atoms): 9 s (441 k-points) and 31 s (252 k-points) on 16 vCPUs."]}}